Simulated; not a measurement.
{"fragment": "MoI", "formula": "MoI", "covered_by": "N*, 12 in the cell, or 10.7 a nm²", "face": "Mo(110)", "about": "Part of a network of reactions for the thermal atomic layer deposition of Mo on itself. The slab was cut from the crystal at rev-vdW-DF2's lattice (a = 3.149 Å), and is 6.7 Å thick, with its lowest 50% of atoms held. In rev-vdW-DF2's tests of this slab with Cl, CO and an adatom, a finer k-mesh than the energies' moved an energy of adsorption by up to 0.03 eV (1.5%), a wider cell (where the site was the same) by 0.02 eV (0.8%), and more held layers by 0.02 eV (0.9%), where the percentages are of those energies' mean size. ", "method": "Plane-wave PAW DFT in our DFT code. rev-vdW-DF2 made the structures and vibrations, from starts that learned potentials proposed, and r²SCAN+rVV10, optB88-vdW and RPBE are single points on those structures. optB88-vdW is close kin to rev-vdW-DF2, so their agreement shows little. RPBE has no dispersion, so it binds large fragments too weakly, to the slab and to each other. A star marks what is adsorbed. Energies are electronic, with no zero-point energy unless they say so. PET-MAD ran with D3 dispersion. The slab is Mo64, with its lowest 32 atoms held, in a cell of 1.12 nm² by 25 Å, with a dipole correction. Its k-mesh is 2×2 shifted for structures and 3×3 for energies, which are extrapolated from a Gaussian smearing of 0.2 eV. Each energy had a search for lower electronic states. rev-vdW-DF2's also tested for a magnet, and the other methods have spin only where it found one. In a bond or a structure the slab's atoms are marked (s) and the layer's (l), and z is from the slab's highest atom under the layer alone. Atoms count as bonded within 1.22 times the sum of their covalent radii plus 0.1 Å, and hollows of different stacking aren't told apart. Wavenumbers are with the slab held still, so by the reduced mass the stretch of a bond to one of its atoms is too low, by up to about half where that atom is much the lighter. The layer is held still too, so the stretch of a heavy atom's bond to one of its light atoms can be several times too low. The layer's copies are spectators, and whatever the equation names is added to them. Every structure has that same count, which stay whole on the slab but are arranged anew, and its energy is taken against the layer alone, as its own search arranged it, which needn't be the lowest way. What is added can squeeze the spectators into the rest of a small cell, which can cost more than on a wide face at this coverage. Only a metal atom that is added, bare or in a complex, may bond to spectators, and not if one of its ligands is their like. Any other bond to one counts as another species, and so as another step. Whether such a layer would form, or last at a process's temperature, isn't tested here.", "the_layer_alone_in_rev-vdW-DF2": {"copies_by_their_bonds": {"N to 3 Mo": 8, "N to 5 Mo": 2, "N to 4 Mo": 2}}, "known_errors": ["Against 9 binding energies of H, O and small molecules on Ru, Rh and Ir, derived from measurements, the mean absolute error was 0.33 eV (29% of the mean size) in rev-vdW-DF2, 0.49 (43%) in r²SCAN+rVV10, 0.33 (29%) in optB88-vdW and 0.29 (25%) in RPBE. In rev-vdW-DF2, all of them were too strong. RPBE's error is mostly that of NH₃ and two alkanes, which it binds too weakly or not at all. In rev-vdW-DF2, 7 differences between them of over 0.2 eV (0.61 on average) were 25% off, and 100% had the right sign. So rev-vdW-DF2 missed our pass mark (0.2 eV and 25%, with differences under 50% off and 85% right in sign). Trends between faces are barely tested. No measured case had a halogen, a precursor or a large ligand, or was on Mo or a compound.", "In all 26 whole reactions that were checked against tabulated enthalpies (of metal halides, carbonyls and RuO₄), all four methods put the way from the gaseous precursor to the film too far uphill, by a mean 1.6 to 1.9 eV a molecule (47% to 57% of the mean size). Their spread doesn't show this error, and how it's shared among the steps is unknown.", "That check is of clean faces. Among spectators only two values were checked, water's binding among O on Ru and CO's barrier to burning among O on Rh (with 0.44 of a layer, against the measured 0.5), and the mean absolute error was 0.18 eV (20% of the mean size) in rev-vdW-DF2, 0.33 (37%) in r²SCAN+rVV10, 0.18 (21%) in optB88-vdW and 0.27 (30%) in RPBE. These are too few for a pass.", "A lower arrangement may exist. A fragment that is no step's reactant has seldom had such a start.", "Of 161 random states and tops on covered faces, a search twice as long from another seed found one lower by over 0.1 eV for 29 (18%), by 1.12 eV at most, and only a higher one for 25. It found one for 1 of the 2 that had none.", "In 14 random cases with no spin in the narrower cells, VASP's r²SCAN+rVV10 gave the saddles' heights over their two ends within 0.008 eV of this program's on average (1.0% of their mean size), and 0.04 eV at worst."], "search": "The learned potential PET-MAD relaxed 56 starts, and then 80 changes to the lowest. Some were set aside, as one of the slab's atoms left its site (1 start). Another learned potential relaxed the lowest again. DFT relaxed 5 of the proposed structures.", "reaction": "Mo(solid) + HI(g) → MoI* + 0.5 H2(g)", "its_energy_eV": {"covered": {"r²SCAN+rVV10": -2.34, "optB88-vdW": -2.31, "RPBE": -1.91, "signs": "agree"}}, "in_rev-vdW-DF2": {"bonded": "Mo to 3 Mo; Mo to a spectator's N (×3)", "bonds_to_the_slab_Å": {"Mo1–Mo(s)": [2.72, 2.8, 2.81]}, "own_bonds_Å": {"Mo1–I2": 2.62}, "bader_charge_e": 1.38, "bader_charges_e": {"Mo1": 1.72, "I2": -0.34}, "work_function_eV": {"the_layer_alone": 5.81, "with_it": 5.19}, "wavenumbers_cm-1": "23 23 130 274 275 337", "to_the_nearest_spectators_Å": ["Mo1–N(l) 1.89", "Mo1–N(l) 1.91", "Mo1–N(l) 1.92"], "structure_Å": "Mo1 0.00 0.00 2.04; I2 -0.11 0.02 4.65; Mo(s) -0.07 -1.70 -0.20; Mo(s) -1.23 0.80 -0.25; Mo(s) 1.54 0.80 -0.16; N(l) 1.41 -0.88 1.13; N(l) -1.46 -0.84 1.14; N(l) 0.15 1.70 1.17"}, "notes": ["So that value says nothing of the layer's effect, and isn't given."], "run_times": ["a search for a fragment's layers with the learned potential PET-MAD (86 atoms): 2,232 s on 16 vCPUs (AMD EPYC).", "anneals by molecular dynamics, and relaxations with a learned potential, and not DFT (76 atoms): 91 s on one shared H100.", "relaxations with a learned potential, and not DFT, 2 runs (76 to 78 atoms): 1 to 3 s each on one shared H100.", "rev-vdW-DF2 relaxation of a slab in our DFT code, 10 runs (76 to 78 atoms): 52 to 370 s each on 16 vCPUs (AMD EPYC, Intel Xeon).", "rev-vdW-DF2 single point on a slab in our DFT code, with a search for lower electronic states, 6 runs (76 to 78 atoms): 30 to 1,130 s each on 16 vCPUs (AMD EPYC, Intel Xeon).", "a search for a fragment's poses with the learned potential PET-MAD (66 atoms): 122 s on 16 vCPUs (AMD EPYC).", "a search for a fragment's poses among spectators with the learned potential PET-MAD (78 atoms): 305 s on 16 vCPUs (AMD EPYC).", "r²SCAN+rVV10 single point on a slab in our DFT code, with a search for lower electronic states, 3 runs (76 to 78 atoms): 251 to 441 s each on 16 vCPUs (AMD EPYC, Intel Xeon).", "optB88-vdW single point on a slab in our DFT code, with a search for lower electronic states, 3 runs (76 to 78 atoms): 69 to 192 s each on 16 vCPUs (AMD EPYC, Intel Xeon).", "RPBE single point on a slab in our DFT code, with a search for lower electronic states, 3 runs (76 to 78 atoms): 39 to 56 s each on 16 vCPUs (AMD EPYC).", "rev-vdW-DF2 force constants of an adsorbate by finite differences in our DFT code (78 atoms): 507 s on 16 vCPUs (Intel Xeon)."]}